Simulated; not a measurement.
{"formula": "C15H12Br2N2O3", "space_group": "Cc", "property": "point defect", "of": {"defect": "Cl on O's site", "site": ["O", "4a", 0.2174, 0.0884, 0.7067]}, "method": {"name": "HSE06 supercell at one k-point, with the atoms held where r²SCAN+rVV10 left them after a search in PBEsol, and corrected for its size", "program": "VASP 6.6.1, with our DFT code for the band gap and the permittivities, and pydefect 0.10.1 for the correction"}, "notes": ["Only the nearest neighbours are listed, so longer bonds may be left out.", "The remaining notes are on the crystal's structure and ground state.", "In a crystal of molecules, the gap in r²SCAN+rVV10 was typically 35 to 45% narrower than by G₀W₀ in our tests."], "caution": "Some of these results are doubtful; see the notes after them.", "structure": {"cell": {"a": 10.434, "b": 12.882, "c": 10.793, "beta": 94.83}, "sites": [["C", "4a", 0, 0.0243, 0], ["C", "4a", 0.0058, 0.1066, 0.0832], ["C", "4a", 0.0199, 0.2746, 0.2472], ["C", "4a", 0.1499, 0.3526, 0.8026], ["C", "4a", 0.159, 0.2643, 0.7308], ["C", "4a", 0.1933, 0.3483, 0.928], ["C", "4a", 0.2112, 0.1715, 0.7798], ["C", "4a", 0.2455, 0.2587, 0.981], ["C", "4a", 0.2547, 0.1694, 0.9079], ["C", "4a", 0.3034, 0.0744, 0.9658], ["C", "4a", 0.3543, 0.1817, 0.3686], ["C", "4a", 0.3984, 0.3662, 0.3418], ["C", "4a", 0.4019, 0.2815, 0.4232], ["C", "4a", 0.4452, 0.4626, 0.3792], ["C", "4a", 0.4552, 0.297, 0.5466], ["H", "4a", 0.0137, 0.3508, 0.2901], ["H", "4a", 0.0397, 0.0499, 0.531], ["H", "4a", 0.0529, 0.0959, 0.1754], ["H", "4a", 0.1205, 0.2526, 0.2431], ["H", "4a", 0.1064, 0.4226, 0.7625], ["H", "4a", 0.2531, 0.0299, 0.7626], ["H", "4a", 0.2774, 0.2542, 0.079], ["H", "4a", 0.3309, 0.0746, 0.0657], ["H", "4a", 0.3582, 0.3538, 0.2472], ["H", "4a", 0.3728, 0.1059, 0.5396], ["H", "4a", 0.4383, 0.4732, 0.8143], ["H", "4a", 0.4701, 0.2827, 0.8007], ["O", "4a", 0.2174, 0.0884, 0.7067], ["O", "4a", 0.3208, 0.1724, 0.2569], ["O", "4a", 0.4569, 0.2148, 0.6253], ["N", "4a", 0.3088, 0.0072, 0.397], ["N", "4a", 0.349, 0.0981, 0.4467], ["Br", "4a", 0.0904, 0.2657, 0.5631], ["Br", "4a", 0.1716, 0.4679, 0.027]], "relaxed_in": "r²SCAN+rVV10", "starting_structure": "a measured one from the Crystallography Open Database"}, "values": {"host_band_gap_eV": 3.19, "stable_charges": [1, 0], "transition_levels": [{"charges": "+1/0", "above_valence_band_eV": 1.78, "below_conduction_band_eV": 1.4}]}, "ground_state": {"method": "r²SCAN+rVV10", "program": "our DFT code", "energy_above_hull_meV_per_atom": 325, "magnetic_order": "none"}, "notes_on_the_results": {"notes": ["Charges from +1 to −1 were calculated, in a supercell of 136 atoms whose images lie 10.4 Å apart. There, at one mean-value k-point, away from Γ, VASP relaxed twelve defect structures with PBEsol, and then, with r²SCAN+rVV10, the best at each charge that the defect held. A relaxation stops, often at its first step in the second functional, once it is predicted to gain under 4 meV more in the first or 8 meV in the second, and that gain is counted. One that runs out of steps may have up to 50 meV left. The size correction (after Kumagai and Oba) uses a static permittivity of 3.3 to 4.9 by axis. Of three sites it is on the one that is lowest at a charge of +1, by 0.36 and 1.61 eV in PBEsol. Its other charges were started only there, and on another site its levels may differ.", "VASP then ran HSE06 on three of the defect's structures and on the perfect cell, with the atoms held. Those are the states that were stable in r²SCAN or might become so, and the hybrid hasn't tested any other charge. The valence-band top is the perfect cell's highest level, moved by r²SCAN's step from its k-point to the true top, and the gap of 3.2 eV is HSE06's by our DFT code.", "As the Fermi level rises through the gap, the defect's charge goes from +1 to 0. (+1/0) lies 1.78 eV above the valence-band top and 1.40 eV below the conduction-band bottom. No negative state was found to be stable in the gap (though the crossing (0/−1) lies only 0.20 eV inside the conduction band).", "Counting from the valence-band top, the study from r²SCAN+rVV10's energies, in the same gap, has (+1/0) at 1.71 eV; (0/−1) at 3.15 eV.", "At a charge of +1, it has 1 C at 1.71 Å and 1 H at 2.08 Å, where O had 1 H at 1.02 Å and 1 C at 1.33 Å, and lies 0.3 Å off the site, and one H atom has moved 1.0 Å away from the defect's site. At a charge of 0, with one unpaired electron and 61% of the atoms' spin on three C and one N, it has 1 C at 1.72 Å, where O had 1 H at 1.02 Å and 1 C at 1.33 Å (of which 1 H is now 2.14 Å away), and lies 0.4 Å off the site, and one H atom has moved 0.9 Å away from the defect's site.", "At a charge of −1, HSE06 leaves a force of 0.9 eV/Å, net of any in the perfect cell, on an atom of a localised state that misses being stable by 0.20 eV, so that state might gain up to some tenths of an eV by relaxing.", "HSE06 often makes so wide a gap too narrow, by a few tenths of an eV or, in the widest, by over 2 eV, so levels may lie further from one edge or both than is given, and one just inside the true gap may be missed.", "The remaining notes are on the crystal's structure and ground state.", "Its volume ends 6% smaller than in the measured structure from which it began. The calculation leaves out thermal and zero-point expansion."], "on_the_method": {"known_error": "Twenty donors' levels were 0.13 eV from measured ones on average, but the eight deeper than 0.1 eV were 0.3 off and the worst 1.2."}}, "run_times": {"this_property": ["Our DFT code, r²SCAN single point, 2 runs (68 atoms): 25 s (18 k-points) and 53 s (63 k-points) on 16 vCPUs (Intel Xeon).", "Our DFT code, r²SCAN single point with band energies, 3 runs (68 atoms): from 22 s (18 k-points, bands at 12 k-points) to 48 s (18 k-points, bands at 52 k-points) on 16 vCPUs (Intel Xeon), summing to 98 s.", "Our DFT code, HSE06 single point with band energies (68 atoms, 18 k-points, bands at 1 k-point): 4.3 min on 32 vCPUs (Intel Xeon).", "Our DFT code, r²SCAN DFPT Γ-point phonons, permittivity and Born charges with their ground state (68 atoms, 30 k-points, further k-points of its own for the field's response): 17 min on 16 vCPUs (Intel Xeon).", "pydefect, finite-size charge corrections, 13 runs: 2 to 3 s each on 4 vCPUs, summing to 35 s.", "Its runs, timed or not, include those on the perfect crystal, and the semilocal search for the defect's structures."]}}